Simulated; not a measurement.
{"title": "On BaF₂(111), one Ba atom takes 1 NH₃", "sort": "ligand addition", "process": "A model of a step in thermal atomic layer etching. Materials and reagents are varied systematically, so this pair needn't be a known or workable etch.", "surface": "BaF₂(111). The reacting atom is one of the top Ba atoms, chosen for its low coordination. It starts with 7 F as neighbours, of which no F is terminal.", "notation": "Each energy is that of its equation's right side less the left, so it's negative where energy is released. What isn't in square brackets is a gas.", "series": [{"series": "On fluorides and fluorinated surfaces, a metal atom takes 1 NH₃", "what_changes": "the surface", "here": "BaF₂(111)"}, {"series": "On the (111) face of a fluorite difluoride, a metal atom takes 1 NH₃", "what_changes": "the compound", "here": "BaF₂"}, {"series": "On BaF₂(111), one Ba atom takes 1 of a neutral base", "what_changes": "the ligand", "here": "NH₃"}, {"series": "On BaF₂(111), one Ba atom takes one NH₃ after another", "what_changes": "their number", "here": 1}], "method": {"slab": "The slab was cut from the crystal, at r²SCAN+rVV10's lattice, as a stoichiometric and nonpolar one whose ending the learned potential PET-MAD chose. Both its sides were relaxed in r²SCAN+rVV10 before its lowest atoms were held. For this record DFT relaxed all but the 18 held atoms of the slab's 81 (Ba₂₇F₅₄), in a periodic cell of 13.07 by 13.07 Å at 60° (1.48 nm²) that is 27.5 Å high.", "dft": "Plane-wave PAW DFT in our DFT code, with a cutoff of 570 eV (around which the plane waves fade out), the Γ point alone, Gaussian smearing of 0.02 eV and a dipole correction. Each gas is one molecule in a box, at the same cutoff. Structures were converged on r²SCAN+rVV10's own forces, to 0.03 eV/Å unless a doubt says otherwise, by our optimiser, in which a learned potential only chooses the next point. Each energy is then a single point with a search for lower electronic states, magnetic ones included. The values in HSE06-D3(BJ), rev-vdW-DF2, RPBE and ωB97M-V are such single points on r²SCAN+rVV10's structures, and not those methods' own minima or saddles. RPBE has no dispersion term, so can put a state that dispersion binds, as it does a large adsorbed molecule, far too high. VASP 6.6.1 repeated r²SCAN+rVV10's single points, with its own PAW datasets and a cutoff of 600 eV.", "search": "Each changed surface was searched with the potential PET-MAD-S 1.6, learned from r²SCAN without spin, with D3(BJ) added, in 144 to 480 relaxations from random starts, short hot dynamics, ligands placed anew and hops of anions. Only forms in which every ligand is whole and bonded to the reacting atom, and no other metal atom has moved by over 1.6 Å, were counted. Those counts include a deeper search, from new starts and with more moves of anions, for the surface without its Ba atom and 2 F. The vacancy was also searched without the limit on moves, which gained 0.1 eV at most. Molecules' shapes and spins were searched with the learned potential OrbMol-v2. DFT relaxed the lowest one or few of each, and its own lowest is given. A lower form may exist.", "crystal": "The bulk crystal is BaF₂ in the space group Fm-3m, relaxed in r²SCAN+rVV10, with a 6×6×6 mesh of k-points."}, "known_errors": ["This sort of step hasn't been checked against measurements on surfaces.", "A search with twice the effort and another seed led DFT to a form of one of the changed surfaces over 0.1 eV lower in 11 of 46 repeated cases (by up to 1.33 eV). Those repeats were made without any deeper search. On halides, slabs with 1.5 to 2.1 times the atoms changed 12 cases' energies by 0.076 eV on average (2.1% of their mean size), and by at most 0.22. VASP, on the same structures and where it found the same total moments, changed 26 cases' energies by 0.035 eV on average (1.3% of their mean size), and by at most 0.18. A finer k-mesh changed 24 cases' energies by 0.007 eV on average (0.2% of their mean size), and by at most 0.08.", "With two or more ligands on the atom, one search alone can miss a far lower form. ", "Molecules and crystals passed our check of the changes between like cases, against measured or tabulated enthalpies, which include the vibrations that these energies lack. r²SCAN+rVV10's mean errors, with their shares of the enthalpies' mean size, were 0.17 eV (5%) for 19 sublimations of halides, 0.10 eV (9%) for 13 gaseous dimers and adducts, 0.31 eV (33%) for 9 gas reactions that each exchange two to four F for Cl (half of it from InF₃ alone) and 0.33 eV (35%) for 4 reactions that form gaseous acetylacetonates. In the first two groups its values mostly lie above the enthalpies. On r²SCAN+rVV10's structures the four shares were 4, 8, 50 and 52% in HSE06-D3(BJ); 11, 10, 39 and 46% in rev-vdW-DF2; 43, 42, 41 and 53% in RPBE; 4, 5, 35 and 24% in ωB97M-V.", "Energies are electronic ones, extrapolated to no smearing, with no zero-point, thermal or entropy terms and no spin–orbit coupling. They hold for this slab and coverage, and the slab's size wasn't varied for this case.", "These are differences between minima. No barrier was calculated, nor any decomposition of the ligands, and each gas is the one written molecule, though some would condense or form larger ones."], "values": [{"quantity": "energy to take up the last ligand", "definition": "[the starting surface] + NH₃ → [the surface with 1 NH₃ on its Ba atom]", "eV": {"r²SCAN+rVV10": -0.46, "HSE06-D3(BJ)": -0.49, "rev-vdW-DF2": -0.43, "RPBE": -0.22, "ωB97M-V": -0.46, "r²SCAN+rVV10 in VASP": -0.46}, "agreement": "The 4 methods with dispersion agree on the sign, and span 0.06 eV, or 13% of r²SCAN+rVV10's value. RPBE, without dispersion, has the same sign as r²SCAN+rVV10."}, {"quantity": "energy for the atom to leave with its ligands", "definition": "[the surface with 1 NH₃ on its Ba atom] → [the surface without its Ba atom and 2 F] + BaF₂(NH₃)", "eV": {"r²SCAN+rVV10": 5.75, "HSE06-D3(BJ)": 5.68, "rev-vdW-DF2": 5.27, "RPBE": 4.01, "ωB97M-V": 5.95, "r²SCAN+rVV10 in VASP": 5.75}, "agreement": "The 4 methods with dispersion agree on the sign, and span 0.68 eV, or 12% of r²SCAN+rVV10's value. RPBE, without dispersion, has the same sign as r²SCAN+rVV10."}, {"quantity": "energy for the atom to leave as its plain halide", "definition": "[the starting surface] → [the surface without its Ba atom and 2 F] + BaF₂", "eV": {"r²SCAN+rVV10": 5.99, "HSE06-D3(BJ)": 5.87, "rev-vdW-DF2": 5.5, "RPBE": 4.29, "ωB97M-V": 6.19, "r²SCAN+rVV10 in VASP": 5.99}, "agreement": "The 4 methods with dispersion agree on the sign, and span 0.69 eV, or 12% of r²SCAN+rVV10's value. RPBE, without dispersion, has the same sign as r²SCAN+rVV10."}, {"quantity": "energy of the whole removal from this site", "definition": "[the starting surface] + NH₃ → [the surface without its Ba atom and 2 F] + BaF₂(NH₃)", "eV": {"r²SCAN+rVV10": 5.29, "HSE06-D3(BJ)": 5.19, "rev-vdW-DF2": 4.84, "RPBE": 3.8, "ωB97M-V": 5.49, "r²SCAN+rVV10 in VASP": 5.29}, "agreement": "The 4 methods with dispersion agree on the sign, and span 0.65 eV, or 12% of r²SCAN+rVV10's value. RPBE, without dispersion, has the same sign as r²SCAN+rVV10."}, {"quantity": "energy of the whole removal from the bulk crystal", "definition": "[one Ba atom's share of the bulk crystal] + NH₃ → BaF₂(NH₃)", "eV": {"r²SCAN+rVV10": 3.34, "HSE06-D3(BJ)": 3.34, "rev-vdW-DF2": 3.03, "RPBE": 2.29, "ωB97M-V": 3.44}, "agreement": "The 4 methods with dispersion agree on the sign, and span 0.41 eV, or 12% of r²SCAN+rVV10's value. RPBE, without dispersion, has the same sign as r²SCAN+rVV10."}], "states": {"about": "All of these are r²SCAN+rVV10's, unless a key names another method. An atom's number is its place in the cell, and a bonded neighbour is any atom within about 1.3 times the sum of the covalent radii. A slab's gap and edges are those of the whole thin slab at its k-points, surface states and underside included, so they aren't the material's own. Where a molecule has no bound empty level, its LUMO is a state of its box. The dipole is the whole cell's, and is positive where its positive end is on top. Numbers differ from state to state. Positions are those of the reacting atom, its ligands and their bonded neighbours, or of the atoms around a vacancy, with the vacuum along +z.", "each": [{"state": "the starting surface", "formula": "Ba₂₇F₅₄", "bonded_neighbours_Å": {"Ba26": "F46 2.64, F64 2.64, F66 2.64, F72 2.64, F37 2.67, F51 2.67, F59 2.68"}, "bonds_that_tie_it_to_the_surface_Å": {"Ba26": [2.64, 2.64, 2.64, 2.64, 2.67, 2.67, 2.68]}, "bader_charges_e": {"Ba26": 1.72}, "gap_eV": {"r²SCAN+rVV10": 6.94, "HSE06-D3(BJ)": 7.97}, "band_edges_from_the_vacuum_eV": {"r²SCAN+rVV10": {"highest_filled": -7.68, "lowest_empty": -0.74}, "HSE06-D3(BJ)": {"highest_filled": -8.71, "lowest_empty": -0.74}}, "dipole_e_Å": 0.0, "positions_Å": "Ba26 4.36 7.55 13.90; F37 2.18 8.80 12.99; F46 4.36 7.55 11.26; F51 6.54 8.80 12.99; F59 4.36 5.03 12.99; F64 4.36 10.06 14.69; F66 2.18 6.29 14.70; F72 6.53 6.29 14.69"}, {"state": "the surface with 1 NH₃ on its Ba atom", "formula": "Ba₂₇NH₃F₅₄", "other_starts_relaxed_by_dft_lie_higher_by_eV": [0.0, 0.05, 0.05], "bonded_neighbours_Å": {"Ba26": "F72 2.65, F66 2.66, F59 2.67, F51 2.69, F37 2.69, F46 2.70, F64 2.75, N82 2.95"}, "bonds_that_tie_it_to_the_surface_Å": {"Ba26": [2.65, 2.66, 2.67, 2.69, 2.69, 2.7, 2.75]}, "ligands'_bonds_to_metal_atoms_Å": ["NH₃: N82–Ba26 2.95"], "rise_from_its_starting_place_Å": 0.06, "bader_charges_e": {"Ba26": 1.71, "N82": -1.12, "sum over the ligands": 0.02}, "gap_eV": {"r²SCAN+rVV10": 6.2, "HSE06-D3(BJ)": 6.94}, "band_edges_from_the_vacuum_eV": {"r²SCAN+rVV10": {"highest_filled": -6.79, "lowest_empty": -0.59}, "HSE06-D3(BJ)": {"highest_filled": -7.63, "lowest_empty": -0.69}}, "dipole_e_Å": 0.23, "positions_Å": "Ba26 4.36 7.52 13.95; F37 2.19 8.81 13.01; F46 4.36 7.54 11.25; F51 6.52 8.81 13.01; F59 4.35 5.02 13.00; F64 4.35 10.14 14.79; F66 2.13 6.27 14.70; F72 6.58 6.27 14.68; N82 4.18 8.11 16.83; H83 4.87 7.96 17.56; H84 3.28 7.93 17.24; H85 4.22 9.09 16.56"}, {"state": "NH₃", "formula": "NH₃", "bader_charges_e": {"N1": -1.05}}, {"state": "the surface without its Ba atom and 2 F", "formula": "Ba₂₆F₅₂", "other_starts_relaxed_by_dft_lie_higher_by_eV": [0.3, 0.53], "bonded_neighbours_Å": {"F36": "Ba22 2.51, Ba24 2.61, Ba5 2.62", "F50": "Ba20 2.52, Ba26 2.61, Ba12 2.62", "F58": "Ba25 2.57, Ba19 2.57, Ba16 2.67", "F45": "Ba16 2.54, Ba5 2.54, Ba12 2.54", "F62": "Ba24 2.49, Ba26 2.49", "Ba22": "F36 2.51, F52 2.56, F28 2.57, F65 2.59, F43 2.64, F67 2.64", "Ba20": "F50 2.52, F52 2.55, F51 2.57, F64 2.59, F69 2.64, F67 2.64", "Ba25": "F56 2.52, F61 2.56, F58 2.57, F63 2.59, F66 2.63, F43 2.64"}, "gap_eV": {"r²SCAN+rVV10": 5.94, "HSE06-D3(BJ)": 6.9}, "dipole_e_Å": 0.22, "positions_Å": "Ba20 8.79 7.68 13.81; Ba22 13.00 7.68 13.81; Ba25 15.29 3.61 13.82; F36 15.06 8.87 12.99; F45 17.43 7.53 10.93; F50 6.73 8.87 12.99; F58 17.43 4.80 13.03; F62 17.43 10.73 15.13"}, {"state": "BaF₂(NH₃)", "formula": "BaNH₃F₂", "other_starts_relaxed_by_dft_lie_higher_by_eV": [0.01], "bonded_neighbours_Å": {"Ba1": "F2 2.22, F3 2.27, H6 2.84, N4 2.88"}, "bader_charges_e": {"Ba1": 1.62, "F2": -0.82, "F3": -0.83, "N4": -1.15}, "homo_lumo_gap_eV": {"r²SCAN+rVV10": 5.8, "HSE06-D3(BJ)": 6.46}, "positions_Å": "Ba1 8.63 7.96 7.49; F2 6.83 8.59 6.35; F3 8.29 6.46 9.16; N4 8.42 9.10 10.12; H5 9.13 9.44 10.77; H6 8.28 8.11 10.30; H7 7.56 9.58 10.37"}, {"state": "BaF₂", "formula": "BaF₂", "bonded_neighbours_Å": {"Ba1": "F3 2.21, F2 2.21"}, "bader_charges_e": {"Ba1": 1.63, "F3": -0.81}}]}, "run_times": ["r²SCAN+rVV10 relaxation in our DFT code, with the learned potential PET-MAD choosing the steps, 11 runs (78 to 85 atoms): 27 to 88 s each on 16 vCPUs (AMD EPYC, Intel Xeon).", "r²SCAN+rVV10 single point in our DFT code, with a search for lower electronic states, 11 runs (78 to 85 atoms): 38 to 117 s each on 16 vCPUs (AMD EPYC, Intel Xeon, Intel Xeon Platinum 8488C).", "search for low forms with the learned potential PET-MAD and D3(BJ), 5 runs (78 to 85 atoms): 745 to 1,252 s each on 16 vCPUs (AMD EPYC, Intel Xeon).", "search for low forms with the learned potential PET-MAD and D3(BJ) (81 atoms): 1,353 s on 32 vCPUs (AMD EPYC).", "rev-vdW-DF2 single point in our DFT code, with a search for lower electronic states, 4 runs (78 to 85 atoms): 28 to 109 s each on 16 vCPUs (AMD EPYC, Intel Xeon).", "RPBE single point in our DFT code, with a search for lower electronic states, 4 runs (78 to 85 atoms): 19 to 60 s each on 16 vCPUs (AMD EPYC, Intel Xeon).", "HSE06-D3(BJ) single point in our DFT code, with a search for lower electronic states, 2 runs (78 to 81 atoms): 11 to 14 s each on one H200.", "ωB97M-V single point in our DFT code, with a search for lower electronic states, 3 runs (78 to 81 atoms): 24 to 29 s each on one H200.", "HSE06-D3(BJ) single point in our DFT code, with a search for lower electronic states, 2 runs (78 to 85 atoms): 15 s each on one H100.", "ωB97M-V single point in our DFT code, with a search for lower electronic states (85 atoms): 34 s on one H100.", "search for a molecule's low forms with the learned potential OrbMol-v2, 3 runs (3 to 7 atoms): 9 to 17 s each on 8 vCPUs (AMD EPYC, Intel Xeon).", "r²SCAN+rVV10 relaxation of a molecule in our DFT code, with the learned potential OrbMol-v2 choosing the steps, 4 runs (3 to 7 atoms): 15 to 48 s each on 16 vCPUs (AMD EPYC, Intel Xeon).", "r²SCAN+rVV10 single point of a molecule in our DFT code, with a search for lower electronic states, 4 runs (3 to 7 atoms): 32 to 54 s each on 8 vCPUs (AMD EPYC).", "rev-vdW-DF2 single point of a molecule in our DFT code, with a search for lower electronic states, 3 runs (3 to 7 atoms): 19 to 41 s each on 8 vCPUs (AMD EPYC, Intel Xeon).", "RPBE single point of a molecule in our DFT code, with a search for lower electronic states, 3 runs (3 to 7 atoms): 9 to 23 s each on 8 vCPUs (AMD EPYC, Intel Xeon).", "HSE06-D3(BJ) single point of a molecule in our DFT code, with a search for lower electronic states, 2 runs (3 to 4 atoms): 23 s each on 8 vCPUs (AMD EPYC).", "ωB97M-V single point of a molecule in our DFT code, with a search for lower electronic states, 2 runs (3 to 4 atoms): 58 to 68 s each on 8 vCPUs (AMD EPYC).", "HSE06-D3(BJ) single point of a molecule in our DFT code, with a search for lower electronic states (7 atoms): 12 s on one H100.", "ωB97M-V single point of a molecule in our DFT code, with a search for lower electronic states (7 atoms): 18 s on one H100.", "r²SCAN+rVV10 single point of the bulk crystal in our DFT code, with a search for lower electronic states (3 atoms): 4 s on 16 vCPUs (AMD EPYC).", "rev-vdW-DF2 single point of the bulk crystal in our DFT code, with a search for lower electronic states (3 atoms): 3 s on 16 vCPUs (AMD EPYC).", "RPBE single point of the bulk crystal in our DFT code, with a search for lower electronic states (3 atoms): 4 s on 16 vCPUs (AMD EPYC).", "HSE06-D3(BJ) single point of the bulk crystal in our DFT code, with a search for lower electronic states (3 atoms): 32 s on 16 vCPUs (AMD EPYC).", "ωB97M-V single point of the bulk crystal in our DFT code, with a search for lower electronic states (3 atoms): 19 s on one H200."]}